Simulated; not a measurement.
{"formula": "CaWBO5", "space_group": "C2/c", "property": "phonon spectrum", "method": {"name": "harmonic phonons by finite displacements in r²SCAN+U", "program": "Our DFT code for the forces and phonopy 4.13 for the interpolation, with our own scripts for the force constants and sums", "known_error": "In our tests of r²SCAN, 11 of 136 crystals with a measured structure had an imaginary mode, and in 7 crystals whose lowest mode was at 20i to 73i cm⁻¹, VASP's lay within 9 cm⁻¹ of it."}, "notes": ["The force constants are from frozen waves at 6 distinct wavevectors, on a superlattice that is at least 10 Å across.", "The LO–TO splitting is from Born charges and ε∞ found by perturbation theory in our DFT code with PBEsol+U, on the crystal as relaxed in PBEsol+U, with a U of 6.2 eV on W, so the longitudinal modes and the highest frequency are less sure than the rest.", "The optical frequencies at Γ are without the shift of the longitudinal modes.", "The zone's boundary is listed only where a wave doubles the cell.", "The dispersion's lines are in the reciprocal axes of the conventional cell, and run from Γ up to the wave that doubles the primitive cell. A point with * is interpolated, which is least sure for the lowest branches, and can make a real mode imaginary. At ζ = 0 the longitudinal modes have their shift for that direction. A mode with * that lies below the lowest calculated one may be the interpolation's own error.", "A negative frequency is an imaginary one.", "Wavevectors q are in the reciprocal axes of the conventional cell. After ≡ comes the shortest equivalent one.", "The values leave out spin–orbit coupling.", "The remaining notes are on the crystal's structure and ground state.", "The gap in r²SCAN+U may be too narrow, but a U on Mo or W can also open a gap in a crystal that is really a metal.", "The magnetic orders were compared without spin–orbit coupling, which is strong on W, and can change which is lowest.", "r²SCAN+U can choose the wrong magnetic order, or give one to a crystal that really has none.", "A U can give moments to a compound with one d electron that really has none, as it does the metal SrVO₃, and VO₂, whose ions really pair."], "caution": "Some of these results are doubtful; see the notes after them.", "structure": {"cell": {"a": 6.366, "b": 8.403, "c": 7.167, "beta": 114.35}, "sites": [["Ca", "4e", 0, 0.3418, 0.25], ["W", "4a", 0, 0, 0], ["B", "4e", 0, 0.6871, 0.25], ["O", "4e", 0, 0.0763, 0.25], ["O", "8f", 0.0972, 0.2156, 0.6311], ["O", "8f", 0.1796, 0.4232, 0.8953]], "relaxed_in": "r²SCAN+U (U = 3 eV on W)", "starting_structure": "a calculated one from the Alexandria database"}, "values": {"has_imaginary_modes": true, "most_imaginary_frequency_cm-1": -76, "most_imaginary_at": "q = (1, 0, 0) ≡ (0, 1, 0)", "highest_frequency_cm-1": 998, "optical_frequencies_at_gamma_cm-1": [-72, -63, 138, 142, 155, 192, 202, 204, 236, 246, 252, 267, 281, 284, 311, 320, 331, 339, 359, 376, 384, 387, 394, 434, 459, 486, 489, 514, 528, 555, 593, 636, 642, 660, 664, 668, 728, 734, 793, 800, 837, 843, 878, 906, 969], "highest_longitudinal_frequency_at_gamma_cm-1": 977, "frequencies_at_zone_boundary_cm-1": {"q = (1, 0, 0) ≡ (0, 1, 0)": [-76, -64, 84, 99, 145, 149, 164, 166, 183, 213, 220, 231, 247, 258, 262, 285, 295, 302, 323, 332, 349, 370, 377, 388, 400, 407, 432, 466, 492, 495, 510, 527, 548, 593, 622, 643, 667, 673, 690, 714, 786, 819, 824, 848, 882, 885, 956, 988], "q = (1/2, 1/2, 0)": [-64, -47, 70, 95, 112, 142, 164, 181, 198, 200, 232, 236, 247, 248, 254, 294, 309, 323, 335, 339, 349, 369, 376, 381, 397, 406, 451, 464, 489, 500, 519, 533, 594, 595, 639, 648, 653, 665, 688, 727, 763, 805, 826, 854, 868, 903, 930, 991], "q = (1/2, 1/2, 1/2)": [-60, -57, 95, 115, 119, 133, 162, 166, 206, 216, 226, 230, 244, 244, 274, 278, 287, 298, 307, 319, 342, 360, 370, 401, 410, 413, 423, 461, 484, 484, 508, 540, 553, 564, 616, 633, 664, 674, 720, 741, 763, 800, 831, 845, 869, 888, 933, 994], "q = (1, 0, 1/2) ≡ (0, 1, 1/2)": [-55, -55, 122, 122, 146, 146, 159, 159, 186, 186, 232, 232, 260, 260, 274, 274, 320, 320, 335, 335, 356, 356, 366, 366, 391, 391, 434, 434, 494, 494, 529, 529, 547, 547, 618, 618, 669, 669, 745, 745, 756, 756, 856, 856, 886, 886, 957, 957], "q = (0, 0, 1/2)": [-49, -49, 82, 82, 115, 115, 155, 155, 192, 192, 211, 211, 252, 252, 285, 285, 304, 304, 327, 327, 351, 351, 388, 388, 404, 404, 458, 458, 469, 469, 526, 526, 574, 574, 632, 632, 662, 662, 705, 705, 800, 800, 832, 832, 892, 892, 960, 960]}, "dispersion_cm-1": {"(ζ, 0, 0)": {"ζ = 0": [-69, -63, 0, 0, 0, 139, 142, 155, 198, 202, 204, 236, 251, 252, 267, 284, 294, 320, 331, 335, 339, 376, 384, 387, 394, 434, 441, 459, 486, 489, 514, 528, 555, 630, 636, 651, 660, 668, 674, 728, 793, 800, 818, 837, 878, 906, 943, 969], "ζ = 1/2*": [-70, -40, 67, 84, 113, 143, 154, 170, 199, 214, 214, 227, 248, 259, 296, 299, 306, 321, 325, 332, 359, 366, 377, 393, 393, 405, 445, 465, 489, 496, 519, 520, 582, 604, 632, 644, 664, 672, 699, 719, 783, 807, 825, 842, 877, 904, 942, 964], "ζ = 1": [-76, -64, 84, 99, 145, 149, 164, 166, 183, 213, 220, 231, 247, 258, 262, 285, 295, 302, 323, 332, 349, 370, 377, 388, 400, 407, 432, 466, 492, 495, 510, 527, 548, 593, 622, 643, 667, 673, 690, 714, 786, 819, 824, 848, 882, 885, 956, 988]}, "(0, ζ, 0)": {"ζ = 0": [-72, -63, 0, 0, 0, 138, 143, 155, 192, 202, 204, 241, 246, 252, 267, 281, 285, 311, 320, 331, 339, 359, 384, 387, 394, 417, 434, 485, 489, 514, 528, 531, 557, 593, 642, 660, 664, 668, 672, 728, 734, 793, 837, 843, 869, 906, 969, 977], "ζ = 1/2*": [-85, -59, 47, 69, 133, 135, 158, 177, 185, 196, 200, 239, 260, 260, 265, 266, 283, 294, 314, 342, 353, 362, 374, 380, 403, 408, 450, 463, 492, 509, 516, 533, 548, 596, 632, 650, 655, 682, 683, 713, 764, 803, 836, 846, 869, 899, 962, 989], "ζ = 1": [-76, -64, 84, 99, 145, 149, 164, 166, 183, 213, 220, 231, 247, 258, 262, 285, 295, 302, 323, 332, 349, 370, 377, 388, 400, 407, 432, 466, 492, 495, 510, 527, 548, 593, 622, 643, 667, 673, 690, 714, 786, 819, 824, 848, 882, 885, 956, 988]}, "(0, 0, ζ)": {"ζ = 0": [-63, -44, 0, 0, 0, 138, 142, 155, 202, 204, 208, 236, 247, 252, 267, 284, 286, 320, 331, 339, 356, 376, 381, 384, 387, 404, 434, 459, 486, 489, 514, 528, 555, 593, 636, 644, 660, 668, 708, 728, 793, 800, 823, 837, 878, 906, 956, 969], "ζ = 1/4*": [-59, -42, 46, 61, 87, 126, 135, 164, 199, 200, 207, 223, 250, 254, 272, 286, 290, 313, 327, 338, 347, 376, 383, 388, 390, 405, 441, 462, 477, 481, 516, 531, 554, 600, 634, 637, 660, 664, 700, 718, 797, 801, 827, 836, 885, 899, 957, 967], "ζ = 1/2": [-49, -49, 82, 82, 115, 115, 155, 155, 192, 192, 211, 211, 252, 252, 285, 285, 304, 304, 327, 327, 351, 351, 388, 388, 404, 404, 458, 458, 469, 469, 526, 526, 574, 574, 632, 632, 662, 662, 705, 705, 800, 800, 832, 832, 892, 892, 960, 960]}}, "density_of_states": {"bin_width_cm-1": 50, "percent_of_modes": [0, 3, 6, 6, 7, 8, 8, 8, 5, 6, 5, 3, 5, 5, 4, 3, 5, 4, 2, 3], "percent_imaginary": 4.2}, "mean_frequency_cm-1": null, "zero_point_energy_meV_per_atom": null, "vibrational_entropy_J_per_K_mol_atoms": null, "isochoric_heat_capacity_J_per_K_mol_atoms": null}, "ground_state": {"method": "r²SCAN+U", "program": "our DFT code", "energy_above_hull_meV_per_atom": 110, "magnetic_order": "antiferromagnetic"}, "notes_on_the_results": {"notes": ["There are imaginary modes at 6 of the 6 wavevectors that were calculated. The lowest calculated mode is 76i cm⁻¹ at the zone-boundary point q = (1, 0, 0) ≡ (0, 1, 0). It has 83% of its kinetic energy on Ca and 11% on W, and moves the atoms mostly along c. Ca moves furthest. So the crystal would distort at 0 K, unless zero-point motion prevents it. Heat can make such a structure stable, which harmonic phonons can't show.", "The sums over the modes don't count as values, since they need every mode to be real. With every imaginary mode, which is 4.2% of all, taken as a real one of the same size, the sums over the zone give a mean frequency of 445 cm⁻¹, a zero-point energy of 82.8 meV per atom, and at 298 K an entropy of 16.3 and a heat capacity of 17.0 J/(K·mol of atoms). The lowest gap in the spectrum runs from 908 to 930 cm⁻¹.", "The forces are those of its calculated antiferromagnetic order at 0 K.", "The remaining notes are on the crystal's structure and ground state.", "The lowest calculated mixture of competing phases rests on the fitted energy of W, with which that metal's compounds are usually off by 0.1 eV for each of its atoms, and seldom by over 0.3. Alloys and other metal-rich compounds of W are left out in r²SCAN+U, and one of them might lower the mixture."]}, "run_times": {"this_property": ["Our DFT code, r²SCAN+U single point, 123 runs (spin-polarised): from 26 s (32 atoms, 96 k-points) to 4.1 min (64 atoms, 48 k-points) on 16 vCPUs, summing to 2.9 h.", "Our DFT code, PBEsol+U single point, 2 runs (32 atoms, 24 k-points, spin-polarised): 24 to 28 s each on 4 vCPUs (Intel Xeon).", "Our DFT code, PBEsol+U single point (32 atoms, 120 k-points, spin-polarised): 14 s on 16 vCPUs (AMD EPYC).", "Our DFT code, PBEsol+U search for the lowest filling of the orbitals (32 atoms, 8 k-points, spin-polarised, light settings): 2.5 min on 4 vCPUs (Intel Xeon).", "Our DFT code, PBEsol+U relaxation (32 atoms, 24 k-points, spin-polarised, 6 steps): 12 s on 16 vCPUs (Intel Xeon).", "Our DFT code, PBEsol+U single point with band energies, 2 runs (32 atoms, 120 k-points, spin-polarised): 14 s (bands at 15 k-points) and 50 s (bands at 74 k-points) on 16 vCPUs.", "Our DFT code, PBEsol+U DFPT permittivity and Born charges with their ground state (32 atoms, 48 k-points, further k-points of its own for the field's response, spin-polarised): 1.8 min on 16 vCPUs (Intel Xeon).", "phonopy, phonon spectrum and thermal properties from given force constants (16 atoms): 5 s on 4 vCPUs (AMD EPYC).", "phonopy, phonon density of states from given force constants (16 atoms): 2 s on 4 vCPUs (AMD EPYC).", "phonopy, phonon dispersion from given force constants (16 atoms): 1 s on 4 vCPUs (AMD EPYC).", "Together these used 47 vCPU-hours."]}}